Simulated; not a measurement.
{"formula": "K2Ni(SO4)2·6H2O", "space_group": "P2_1/c", "property": "relaxed structure and formation energy", "method": {"name": "r²SCAN+U (U = 2.4 eV on Ni)", "program": "dft", "known_error": "On oxides and halides with a U in our tests, it missed measured formation enthalpies by 0.03 eV per atom and volumes by 1% on average. Its competing phases and elements may have used any of our builds. Put on one zero, their energies agreed within 0.13 meV per atom in nine of ten, but about one magnetic run in fifty ended in another state."}, "notes": ["A learned potential took the relaxation's first steps, and DFT finished it. No distortion of lower symmetry was looked for, except any that an order of spins or orbitals brings, so the crystal may be unstable against one.", "The hull is built from a list of measured and predicted phases of these elements, in the same method. Most of those were relaxed by a learned potential and then loosely by DFT, which in a few left the potential's cell as it was.", "The energies of the metals with a U, and of O₂, F₂ and Cl₂, each have a shift that is fitted to measured formation enthalpies.", "The formation energy leaves out zero-point energy, which matters with so much hydrogen.", "A label such as H1 counts that element's sites, in the structure's order.", "The formation energy is relative to bcc K, Ni's fitted energy, H₂ molecules, orthorhombic S₈ and O₂'s fitted energy.", "Our list of phases has no other structure of this formula, so none was compared.", "In our tests on oxides of divalent Mn or Ni, the gap in r²SCAN with a U was mostly too narrow, by up to 1.8 eV.", "r²SCAN+U can choose the wrong magnetic order, or give one to a crystal that really has none."], "caution": "Some of these results are doubtful; see the notes after them.", "values": {"formation_energy_eV_per_atom": -1.433, "energy_above_hull_meV_per_atom": 0, "band_gap_eV": 4.95, "gap_is_direct": false, "least_direct_gap_eV": 5.24, "density_g_per_cm3": 2.27, "volume_Å3_per_atom": 10.33, "magnetic_order": "ferromagnetic", "kind_of_order_is_decided_in_this_method": false, "net_moment_μB_per_formula_unit": 2.0, "dimensions_of_bonding": 3, "is_polar": false, "nearest_neighbours_Å": {"H–O": 0.98, "S–O": 1.48, "Ni–O": 2.02, "K–O": 2.71}, "neighbours": {"K": "8 O at 2.71 to 3.24 Å [2 more O at 3.59 to 3.68 Å]", "Ni": "6 O (2 at 2.02, 2 at 2.08 and 2 at 2.09 Å) [NiO₆ octahedron]", "H1, H3 and H4": "1 O at 0.98 Å, facing 1 O at 1.76 to 1.82 Å (O–H···O 169 to 174°)", "H2, H5 and H6": "1 O at 0.98 to 0.99 Å, facing 1 O at 1.67 to 1.72 Å (O–H···O 169 to 178°)", "S": "4 O (1 at 1.48 and 3 at 1.49 Å)", "O1 and O3": "2 H at 0.98 to 0.99 Å (105 to 107° apart), 1 Ni at 2.08 to 2.09 Å and 1 K at 2.94 to 3.05 Å", "O2 and O6": "1 S at 1.49 Å and 1 K at 2.71 to 2.82 Å", "O4": "1 S at 1.48 Å and 2 K at 2.93 and 3.24 Å", "O5": "2 H at 0.98 Å (106° apart) and 1 Ni at 2.02 Å", "O7": "1 S at 1.49 Å and 2 K at 2.85 and 2.86 Å"}, "shortest_distances_of_other_pairs_Å": {"K–S": 3.43}, "lowest_mixture_of_other_formulas": [{"formula": "NiSO4·6H2O", "space_group": "P4_32_12", "share_of_atoms": 0.774, "formation_energy_eV_per_atom": -1.221}, {"formula": "K2SO4", "space_group": "Pnma", "share_of_atoms": 0.226, "formation_energy_eV_per_atom": -2.132, "structure_is_from": "the Materials Project"}], "energy_above_that_mixture_meV_per_atom": -7}, "structure": {"cell": {"a": 6.132, "b": 12.101, "c": 8.921, "beta": 104.71}, "sites": [["K", "4e", 0.3449, 0.1569, 0.6357], ["Ni", "2a", 0, 0, 0], ["H", "4e", 0.0014, 0.6894, 0.6398], ["H", "4e", 0.0727, 0.5992, 0.7691], ["H", "4e", 0.0885, 0.123, 0.2518], ["H", "4e", 0.3181, 0.0862, 0.2174], ["H", "4e", 0.3292, 0.6448, 0.5278], ["H", "4e", 0.3408, 0.5571, 0.4012], ["S", "4e", 0.2768, 0.633, 0.0874], ["O", "4e", 0.035, 0.1145, 0.8317], ["O", "4e", 0.0537, 0.6712, 0.1047], ["O", "4e", 0.1644, 0.1118, 0.1687], ["O", "4e", 0.2496, 0.5713, 0.9411], ["O", "4e", 0.3016, 0.5664, 0.5005], ["O", "4e", 0.3846, 0.5593, 0.2185], ["O", "4e", 0.4266, 0.7298, 0.0894]], "relaxed_in": "r²SCAN+U (U = 2.4 eV on Ni)", "before_relaxation": {"source": "a calculated one from the Materials Project", "space_group": "P2_1/c", "cell": {"a": 6.2, "b": 12.304, "c": 9.024, "beta": 104.63}, "sites": [["K", "4e", 0.3446, 0.1553, 0.636], ["Ni", "2a", 0, 0, 0], ["H", "4e", 0.0008, 0.6887, 0.6398], ["H", "4e", 0.0729, 0.5996, 0.77], ["H", "4e", 0.0881, 0.1245, 0.25], ["H", "4e", 0.3199, 0.0878, 0.2169], ["H", "4e", 0.3282, 0.6449, 0.5277], ["H", "4e", 0.3392, 0.5584, 0.3995], ["S", "4e", 0.2741, 0.636, 0.0889], ["O", "4e", 0.0341, 0.1139, 0.8314], ["O", "4e", 0.0527, 0.6732, 0.1094], ["O", "4e", 0.1652, 0.1119, 0.1677], ["O", "4e", 0.244, 0.5754, 0.9426], ["O", "4e", 0.3001, 0.5669, 0.499], ["O", "4e", 0.3851, 0.5625, 0.2181], ["O", "4e", 0.4221, 0.7322, 0.0897]]}}, "measured": ["Measured at an unlisted temperature: a = 6.137 Å, b = 12.190 Å, c = 9.005 Å and β = 105.05° (Bosi et al., American Mineralogist, 2009; COD 9013504). The relaxed volume is 1.6% smaller. In the measured cell, the relaxed fractional coordinates put every atom but H within 0.07 Å of its measured place, and every H within 0.35 Å. A measured place of H is often rough, above all where it was found with X-rays, which hardly see H and put it too near the atom that it is bonded to."], "notes_on_the_results": {"notes": ["The lowest orders that were compared lie within 1 meV per magnetic atom of each other, so in this method the crystal would order only below about 10 K, if at all, unless other pairs of spins couple more strongly.", "The relaxed crystal is itself among the listed phases, one from the Materials Project, and the Materials Project or the COD lists a sample in its space group.", "The magnetic order is undecided, since the lowest states are too close to rank with confidence.", "Occupations of the d shells' natural orbitals, out of 1 for each spin, with U = 2.4 eV on Ni: Ni, majority 1.00 × 5 and minority 1.00 × 3, 0.13, 0.11.", "The band gap runs from the top of the valence bands at the zone-boundary point k = (0.5, 0, 0) in the majority spin to the bottom of the conduction bands at Γ in the other. The least direct gap within one spin lies at Γ. Here k is in the reciprocal axes of the conventional cell."]}, "run_times": {"relaxation_and_ground_state": ["The learned potential PET-OMat, first guess at the structure, which DFT may not use (62 atoms): 26 s on 4 vCPUs (AMD EPYC).", "r²SCAN+U single point, 12 runs: from 8 s (62 atoms, 12 k-points, light settings) to 60 s (62 atoms, 72 k-points, spin-polarised) on 16 vCPUs, summing to 4.5 min.", "r²SCAN+U relaxation (62 atoms, 20 k-points, spin-polarised, 7 steps): 43 s on 16 vCPUs (AMD EPYC).", "r²SCAN+U single point with band energies, 2 runs (62 atoms, 72 k-points, spin-polarised): 62 s (bands at 23 k-points) and 1.9 min (bands at 73 k-points) on 16 vCPUs (AMD EPYC).", "Together these used 2.2 vCPU-hours."]}}